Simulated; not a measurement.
{"formula": "CsKCaBr4", "space_group": "I4mm", "property": "spin–orbit splittings at the band edges", "method": {"name": "r²SCAN with spin–orbit coupling", "program": "dft", "known_error": "In our tests on 11 semiconductors with no atom heavier than tellurium, r²SCAN's split-off energies were typically 5% under the measured ones (in Carrier and Wei, arXiv:cond-mat/0403409), while its gaps are usually too narrow, and its spin splittings have had only one test against measurement (Sakano et al., arXiv:1205.3005)."}, "notes": ["The bands, and so the gap, were made self-consistent with spin–orbit coupling, with no atom moved.", "Coordinates of k are in the reciprocal axes of the conventional cell.", "The remaining notes are on the crystal's structure and ground state.", "The gap of a halide in r²SCAN+rVV10 is typically 25 to 35% too narrow, by our tests."], "values": {"r²SCAN_gap_without_the_coupling_eV": 4.91, "r²SCAN_gap_with_the_coupling_eV": 4.85, "valence_top_at": "near k = (0.52, 0.46, 0)", "conduction_bottom_at": "Γ", "valence_spin_splitting_meV": 5, "valence_spin_splitting_coefficient_α_eV_Å": 0.07, "conduction_spin_splitting_meV": 0, "conduction_spin_splitting_coefficient_α_eV_Å": "under 0.05"}, "structure": {"cell": {"a": 5.584, "c": 17.28}, "sites": [["Cs", "2a", 0, 0, 0], ["K", "2a", 0, 0, 0.2797], ["Ca", "2a", 0, 0, 0.6384], ["Br", "2a", 0, 0, 0.4717], ["Br", "2a", 0, 0, 0.8027], ["Br", "4b", 0, 0.5, 0.1457]], "relaxed_in": "r²SCAN+rVV10", "starting_structure": "a calculated one from the Alexandria database"}, "ground_state": {"method": "r²SCAN+rVV10", "program": "dft", "energy_above_hull_meV_per_atom": 53, "magnetic_order": "none"}, "notes_on_the_results": {"notes": ["Without the coupling, neither edge is a threefold level that lies clear of the other bands, so no split-off energy is given.", "Spins at the valence edge: the band's two branches lie 4.8 meV apart. The edge lies 0.052 Å⁻¹ from the zone-boundary point k = (0.5, 0.5, 0), where time reversal makes them meet, and under 1 meV higher than the band there. Near that point they part by 2αk, with a linear coefficient α of 0.07 eV Å along [1 1 0], under 0.05 along [1 −1 0], and next to nothing at right angles to both. The spins circle round the point at right angles to k, in Rashba's pattern. Their component along any one axis makes up at most 70% of their squared length, with each direction of k weighted by its splitting squared. The points that are equivalent to it, or nearly, have other axes, and over them all the share is 50%. Rashba's pattern makes up 96% of the spins' squared length, with the same weights.", "Spins at the conduction edge: the band's two branches lie within 1 meV of each other. Near Γ they have no splitting that is linear in k, or one with a coefficient under 0.05 eV Å."]}, "run_times": {"this_property": ["r²SCAN single point, 2 runs (7 atoms): 5 s (32 k-points) and 10 s (147 k-points) on 4 vCPUs (Intel Xeon).", "r²SCAN single point with band energies, 2 runs (7 atoms, 32 k-points): 16 s (bands at 14 k-points) and 17 s (bands at 50 k-points) on 4 vCPUs (Intel Xeon).", "r²SCAN+SOC single point with band energies (7 atoms, 32 k-points, with a search for the band edges over many further k-points): 25 s on 16 vCPUs (Intel Xeon).", "Together these used 9.9 vCPU-minutes."]}}